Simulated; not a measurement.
{"formula": "Pt2SeS3", "space_group": "C2/m", "property": "Seebeck coefficient against doping and temperature", "of": {"carriers": "holes"}, "method": {"name": "Boltzmann equation at a constant relaxation time, on r²SCAN's bands with spin–orbit coupling and without rVV10", "program": "The DFT code and BoltzTraP2 26.3.1", "known_error": "In our tests on 18 doped crystals with gaps under 1 eV in r²SCAN, it missed 76 measured coefficients by 24 μV/K in the median, and nine in ten by under 100. Our checks add no k-points between the lines that a note describes, so a value can occasionally be off by several times what they show, above all where many bands cross near an edge, as in a supercell."}, "notes": ["Each mass is that of one parabolic band with as many holes and the same conductivity or Seebeck coefficient. Those are of the holes alone, and count the undoped crystal's own among them.", "The values without an axis are for grains of all orientations side by side. In so low a symmetry the axes are the conductivity's principal ones, which are found anew at each doping and temperature.", "While one sign of carrier conducts, the coefficient depends on how the relaxation time changes with energy, and not on its length. The second set of values has scattering in proportion to the density of states, which in doped crystals missed measurements by more, nearly always falling short, and sometimes had the wrong sign.", "Doping only moves the Fermi level in the static crystal's bands, which is crude at 10²¹ per cm³. Phonon drag and polarons are left out, and whether the crystal can be so doped or so heated isn't calculated."], "caution": "Some of these results are doubtful; see the notes after them.", "structure": {"cell": {"a": 15.162, "b": 3.567, "c": 12.349, "beta": 131.97}, "sites": [["Pt", "4i", 0.2466, 0, 0.121], ["Pt", "4i", 0.2524, 0, 0.625], ["Se", "4i", 0.1252, 0, 0.1906], ["S", "4i", 0.1465, 0, 0.7059], ["S", "4i", 0.3602, 0, 0.5471], ["S", "4i", 0.3606, 0, 0.0514]], "relaxed_in": "r²SCAN+rVV10", "starting_structure": "a calculated one from the Alexandria database"}, "values": {"net_doping_per_cm3": [1e+18, 1e+19, 1e+20, 1e+21], "seebeck_coefficient_microvolt_per_K": {"300 K": [678, 480, 285, 100], "600 K": [745, 550, 353, 160], "900 K": [-74, 535, 390, 195]}, "seebeck_coefficient_with_scattering_by_density_of_states_microvolt_per_K": {"300 K": [612, 415, 231, 95], "600 K": [711, 523, 327, 145], "900 K": [-302, 465, 372, 182]}, "seebeck_coefficient_by_axis_microvolt_per_K": {"best conducting": {"300 K": [670, 472, 276, 89], "600 K": [736, 541, 343, 176], "900 K": [-64, 552, 408, 211]}, "second": {"300 K": [693, 496, 302, 117], "600 K": [763, 569, 371, 152], "900 K": [-46, 532, 381, 187]}, "third": {"300 K": [669, 471, 276, 92], "600 K": [725, 531, 333, 134], "900 K": [-169, 496, 361, 163]}}, "conductivity_over_relaxation_time_1e18_per_ohm_m_s": {"300 K": [0.018, 0.18, 1.8, 16], "600 K": [0.016, 0.16, 1.6, 15], "900 K": [0.058, 0.16, 1.5, 14]}, "conductivity_over_relaxation_time_by_axis_1e18_per_ohm_m_s": {"best conducting": {"300 K": [0.026, 0.26, 2.5, 21], "600 K": [0.021, 0.21, 2.1, 19], "900 K": [0.075, 0.2, 1.9, 20]}, "second": {"300 K": [0.019, 0.19, 1.8, 19], "600 K": [0.019, 0.19, 1.9, 19], "900 K": [0.069, 0.2, 1.9, 18]}, "third": {"300 K": [0.0097, 0.097, 0.94, 7.9], "600 K": [0.0078, 0.077, 0.76, 6.7], "900 K": [0.028, 0.068, 0.64, 5.7]}}, "undoped_seebeck_coefficient_microvolt_per_K": {"600 K": -439, "900 K": -321}, "undoped_seebeck_coefficient_with_scattering_by_density_of_states_microvolt_per_K": {"600 K": -693, "900 K": -454}, "undoped_seebeck_coefficient_by_axis_microvolt_per_K": {"best conducting": {"600 K": -483, "900 K": -312}, "second": {"600 K": -376, "900 K": -299}, "third": {"600 K": -467, "900 K": -393}}, "undoped_conductivity_over_relaxation_time_1e18_per_ohm_m_s": {"600 K": 0.0016, "900 K": 0.065}, "undoped_conductivity_over_relaxation_time_by_axis_1e18_per_ohm_m_s": {"best conducting": {"600 K": 0.0021, "900 K": 0.085}, "second": {"600 K": 0.0018, "900 K": 0.077}, "third": {"600 K": 0.00079, "900 K": 0.033}}, "undoped_carriers_of_each_sign_per_cm3": {"600 K": 2.6e+16, "900 K": 1.2e+18}, "fermi_level_below_the_valence_band_top_eV": {"300 K": [-0.14, -0.08, -0.01, 0.08], "600 K": [-0.33, -0.21, -0.09, 0.06], "900 K": [-0.5, -0.36, -0.18, 0.02]}, "conductivity_mass_in_electron_masses": {"300 K": [1.6, 1.6, 1.6, 1.8], "600 K": [1.8, 1.8, 1.8, 1.9], "900 K": [1.9, 1.9, 1.9, 2.0]}, "seebeck_mass_in_electron_masses": {"300 K": [4.2, 4.2, 4.2, 3.6], "600 K": [3.6, 3.6, 3.6, 3.3], "900 K": [3.2, 3.2, 3.2, 3.1]}, "highest_power_factor_over_relaxation_time_1e10_W_per_m_K2_s": {"300 K": 20, "600 K": 38, "900 K": 54}, "doping_at_that_power_factor_per_cm3": {"300 K": 4e+20, "600 K": 9e+20, "900 K": 1e+21}, "seebeck_coefficient_at_that_power_factor_microvolt_per_K": {"300 K": 167, "600 K": 169, "900 K": 195}, "gap_of_these_bands_eV": 0.98}, "ground_state": {"method": "r²SCAN+rVV10", "program": "dft", "energy_above_hull_meV_per_atom": 17, "magnetic_order": "none"}, "notes_on_the_results": {"notes": ["The undoped crystal's own electrons and holes change the coefficient by 10 μV/K or more up to 10¹⁹ per cm³ at 900 K, and the second set's often at heavier doping and lower temperature too. Those values, of which some even have their sign reversed, hang on the gap, and on giving electrons and holes the same relaxation time. r²SCAN usually makes a gap too narrow.", "The bands have a gap of 0.98 eV, against a gap of 0.98 eV without spin–orbit coupling.", "Within 0.3 eV of their top, the valence bands have maxima at a point near k = (0, 0.13, 0.5) (2 valleys) and at a point near k = (0, 0.15, 0.5) (2 valleys, 0.13 eV lower). Here k is in the reciprocal axes of the conventional cell. Valleys with a barrier of under 15 meV between them count as one. Where two bands cross, the interpolation can make the crossing look like a valley.", "The sums count the calculated bands' states within 1.2 eV of the band edges, with BoltzTraP2's limit on the Fermi function's argument (fd._FD_XMAX) set to 60. For the second set, our script finds the mean squared velocity at each energy in bins of 0.005 meV, on up to eight randomly shifted k-meshes.", "BoltzTraP2 interpolated the bands from 1,666 k-points that symmetry leaves distinct, and misses further points near the edges by about 1 meV. The crystal's lattice planes lie up to 9.2 Å apart, so each k-point near a band edge was put on a line of 16 across the zone, at right angles to those planes. As a check, the sums were repeated with lines of half as many, and with a Fourier series that is smoother from one line to the next, each time with other random shifts. That changes the given tables of Seebeck coefficients and conductivities by 3% or less, with a coefficient's size taken as at least 86 μV/K and at most 500.", "The undoped values hang on the gap, and the coefficient above all on the assumption that electrons and holes have the same relaxation time. At 600 K they hold only for a perfect crystal, since a real one's defects can outnumber so few carriers. At 300 K so few carriers cross the gap that they aren't given.", "The highest power factor is sought among the dopings of 10¹⁷ to 10²¹ per cm³ that give the coefficient the carriers' own sign, and leave the Fermi level within 0.5 eV of the gap. At 900 K it is still rising at one of those limits.", "The remaining notes are on the crystal's structure and ground state.", "At its size, the gap in r²SCAN+rVV10 is typically 20 to 40% too narrow, by our tests, and can be under half the real one."]}, "run_times": {"this_property": ["r²SCAN single point, 2 runs (12 atoms): 9 s (48 k-points) and 20 s (192 k-points) on 4 vCPUs (AMD EPYC).", "r²SCAN single point with band energies, 2 runs (12 atoms, 48 k-points): 8 s (bands at 91 k-points) and 10 s (bands at 81 k-points) on 16 vCPUs (AMD EPYC).", "r²SCAN single point with band energies, 2 runs (12 atoms, 48 k-points): 11 s (bands at 15 k-points) and 15 s (bands at 45 k-points) on 4 vCPUs (AMD EPYC).", "r²SCAN+SOC single point with band energies, 4 runs (12 atoms, 48 k-points): from 30 s (bands at 60 k-points) to 72 s (bands at 246 k-points) on 16 vCPUs (AMD EPYC), summing to 3.5 min.", "r²SCAN+SOC single point with band energies, 5 runs (12 atoms, 48 k-points): from 56 s (bands at 222 k-points) to 3.0 min (bands at 221 k-points) on 16 vCPUs (Intel Xeon), summing to 10 min.", "BoltzTraP2, band interpolation and Boltzmann transport, 3 runs (12 atoms, 14 bands): from 28 s (1,666 irreducible k-points) to 40 s (1,370 irreducible k-points) on 4 vCPUs (AMD EPYC), summing to 98 s.", "BoltzTraP2, band interpolation and search for valleys (12 atoms, 14 bands, 563 irreducible k-points): 7 s on 4 vCPUs (AMD EPYC).", "Together these used 4.0 vCPU-hours."]}}